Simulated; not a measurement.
{"material": "amorphous SiO₂/largely crystalline HfO₂ with an oxide layer of 50% Ba and 50% Sr", "family": "dipole layers between amorphous silica and largely crystalline hafnia", "design": {"dopant": "Ba", "codopant": "Sr", "share": 50}, "added_cations_1e14_per_cm2": {"Ba": 3.63, "Sr": 3.63}, "method": "Learned potentials made this structure. NEP89 quenched the two films, and PET-MAD relaxed them, and then, with every mass set to 25 u, melted the middle of the stack at 5000 K, held it at 3200 K for 4.5 ps, cooled it to 1400 K in 9 ps and then to 100 K, and relaxed it. r²SCAN at 500 eV (PAW, Γ point, dipole correction) then relaxed it for up to 12 steps, towards 0.12 eV/Å. Atoms tagged 0 stayed where the potentials put them, and those tagged 2 moved as one body. The undoped stacks' and crystalline oxides' values were calculated beforehand in the DFT code, with the same PAW files. A threshold shift is the vacuum step of a blank, which is the same stack with a layer of HfO₂, less this stack's.", "check_against_measurements": "This method missed its check: for six elements, differences between mean shifts were 0.32 V off, where 0.25 was allowed and predicting no change gives 0.44. That supports a large change's direction, and not its size. The other quantities are unchecked. No measured shift was compared for Ba. Measured with Sr alone, in other stacks: the most negative of five caps of unknown dose (Kirsch et al., Applied Physics Letters, 2008), whose shifts were 0.25 to 0.6 V in size (Sivasubramani et al., VLSI Symposium 2007).", "limits": "There is no silicon channel, gate metal or fixed charge, and the layer was put at the interface by hand. The potentials have no explicit long-range electrostatics. PET-MAD's energies favour large dipoles more than r²SCAN's do, so it probably exaggerates differences between layers. The slab's free faces can set its gap. The melt's height is fixed by an assumed volume for each oxide, which the added thickness mostly repeats.", "note": "This is one small glass. Its step scatters from glass to glass by 0.6 to 1.2 V, depending on the layer, so only the mean of many is a prediction. A state's shares are as the DFT code divides it among the atoms, and another division would give other shares.", "zero_of_the_shifts": "The blank only adds HfO₂ to HfO₂, which should shift nothing, yet its vacuum step lies 0.26 ± 0.05 V from that of the stack with no layer, for an unknown cause. So the zero of these shifts is unsure by about that much, and those from the blank were mostly more negative than the measured ones.", "threshold_shift_of_all_cells_V": {"mean": -1.174, "standard_error": 0.09, "cells": 127, "mean_from_the_stack_with_no_layer": -0.912}, "r2SCAN": {"vacuum_step_hafnia_less_silica_eV": -0.916, "slab_gap_eV": 3.558, "highest_filled_state_shares": {"O": 0.89, "Si": 0.0, "Hf": 0.01, "Sr": 0.03, "Ba": 0.07}, "lowest_empty_state_shares": {"O": 0.4, "Si": 0.0, "Hf": 0.59, "Sr": 0.0, "Ba": 0.0}, "threshold_shift_V": -0.186, "largest_force_left_eV_per_angstrom": 0.116, "dopants": {"Ba": {"effective_coordination_number": 6.01, "oxygen_bond_angstrom": 2.71, "share_of_its_oxygens_on_Si": 0.58, "share_of_its_oxygens_on_Hf": 0.46}, "Sr": {"effective_coordination_number": 5.19, "oxygen_bond_angstrom": 2.527, "share_of_its_oxygens_on_Si": 0.39, "share_of_its_oxygens_on_Hf": 0.61}}, "Si_O_Si_bridges": 42, "oxygens_on_one_Si": 12, "O_O_bonds": 0}, "structure_from_the_learned_potentials": {"cell_angstrom": [10.5, 10.5, 29.0], "elements": "O Si O Si O O Si Si O Si O Si O O O O Si O O O O Si Si O O O Si O O O O O Si O O O O Si O O O O Si O O Si Si Si O O O Si O O Si O O O O O O Si Si O O O O O Si Si Si Si O O O O O Hf O Hf O Hf O O O O Hf O O O Hf O O O Hf Hf O O O O O Hf O O O Hf O O O O O Hf Hf Hf Hf Hf Hf O O Hf O O O O Hf Hf O Hf O O Hf O Hf O O O O Hf Hf Hf O O O O Sr O Sr Ba O O Ba Ba Sr O Ba O O O O Sr", "tags": "1100011110000011101010000110011010101000100101000000110010011111111111001212111211112212122112111112212212221221121221222122121222221111221212111111111111111111", "positions_angstrom": [[2.589, 10.44, 12.808], [6.633, 3.738, 10.714], [5.775, 4.204, 5.422], [0.482, 7.724, 6.065], [7.397, 4.171, 7.432], [3.028, 3.354, 9.628], [5.388, 9.844, 11.017], [3.734, 1.134, 12.864], [7.018, 7.695, 16.621], [7.151, 4.893, 5.985], [1.87, 5.605, 8.301], [2.647, 4.184, 8.311], [4.549, 8.046, 6.323], [10.038, 4.964, 7.297], [6.84, 2.609, 9.522], [7.19, 5.095, 9.987], [6.493, 6.492, 9.643], [0.224, 9.252, 5.521], [7.755, 7.606, 9.513], [6.677, 8.81, 7.436], [5.047, 4.014, 11.106], [1.114, 0.074, 5.974], [10.056, 5.0, 5.666], [2.691, 8.866, 8.226], [0.391, 0.531, 7.342], [2.362, 4.916, 11.438], [3.468, 3.704, 11.131], [0.072, 7.45, 7.641], [1.223, 1.496, 5.192], [10.499, 5.672, 9.9], [1.013, 0.998, 14.596], [8.544, 4.627, 5.161], [2.44, 9.406, 9.78], [0.797, 4.043, 5.185], [3.15, 2.493, 12.156], [3.434, 2.932, 5.477], [6.639, 9.97, 9.879], [5.918, 7.465, 6.954], [4.088, 4.281, 7.576], [10.306, 6.548, 5.183], [5.033, 0.72, 11.884], [8.363, 1.619, 7.527], [0.286, 5.98, 8.321], [0.304, 1.03, 12.035], [2.669, 10.062, 6.027], [5.558, 4.117, 18.956], [9.507, 0.617, 8.149], [7.537, 9.067, 8.782], [5.611, 6.534, 8.247], [2.092, 7.518, 6.013], [8.942, 9.605, 8.254], [4.738, 3.371, 6.379], [1.881, 0.515, 9.912], [9.816, 1.111, 9.658], [7.131, 2.637, 7.917], [1.788, 3.089, 7.439], [5.105, 5.34, 19.966], [5.706, 2.26, 7.15], [6.842, 6.506, 6.017], [8.705, 2.752, 19.557], [1.488, 8.453, 10.623], [0.668, 1.451, 10.512], [6.182, 7.308, 12.471], [5.632, 6.888, 10.936], [5.114, 6.796, 13.531], [0.114, 9.27, 13.303], [7.453, 3.354, 12.014], [4.011, 9.392, 10.341], [0.974, 0.123, 13.25], [0.726, 4.66, 11.089], [1.808, 2.898, 5.801], [3.081, 8.616, 6.661], [4.02, 1.428, 14.416], [2.018, 9.013, 23.835], [5.901, 2.902, 15.858], [5.518, 9.011, 23.831], [4.71, 8.072, 18.707], [0.217, 6.56, 19.719], [8.873, 2.236, 14.508], [3.769, 2.614, 23.397], [1.985, 5.409, 20.168], [2.244, 4.129, 18.32], [5.668, 2.664, 19.684], [2.137, 3.098, 16.554], [3.771, 4.083, 22.006], [7.27, 4.082, 22.015], [1.586, 7.25, 16.562], [2.027, 6.57, 23.779], [10.376, 5.973, 17.816], [0.268, 4.086, 22.018], [7.267, 2.609, 23.401], [3.24, 7.836, 15.693], [5.548, 0.125, 20.195], [9.017, 6.569, 23.786], [0.511, 9.575, 18.936], [0.164, 2.0, 19.81], [3.982, 0.911, 17.622], [0.353, 3.728, 18.859], [9.673, 8.238, 19.488], [2.022, 3.762, 23.827], [7.272, 1.357, 21.815], [4.045, 2.312, 16.234], [3.776, 6.611, 21.821], [0.26, 1.36, 21.82], [0.644, 8.914, 17.103], [5.521, 5.2, 22.303], [0.266, 9.332, 22.021], [7.271, 6.61, 21.824], [9.169, 3.236, 16.739], [3.766, 9.331, 22.014], [9.016, 3.76, 23.835], [8.973, 4.409, 18.315], [10.488, 1.766, 16.116], [3.769, 7.862, 23.407], [3.788, 1.129, 19.642], [0.268, 7.865, 23.414], [9.018, 5.201, 22.311], [2.005, 0.111, 20.127], [5.519, 1.317, 23.767], [7.268, 7.862, 23.411], [3.767, 1.356, 21.815], [9.209, 0.292, 20.092], [7.27, 9.329, 22.016], [5.519, 6.567, 23.78], [7.495, 1.558, 15.946], [0.266, 2.613, 23.405], [9.218, 0.37, 16.343], [5.519, 10.445, 22.298], [0.27, 6.612, 21.829], [9.016, 9.013, 23.839], [2.016, 10.449, 22.304], [5.515, 3.759, 23.828], [3.524, 6.901, 19.607], [0.506, 1.063, 18.114], [2.482, 2.652, 19.671], [9.06, 5.468, 20.162], [2.016, 1.321, 23.772], [9.016, 10.449, 22.304], [7.287, 1.262, 19.632], [2.021, 5.202, 22.305], [6.916, 4.66, 18.231], [9.014, 1.318, 23.778], [6.83, 0.119, 14.888], [4.345, 3.847, 17.859], [5.246, 9.395, 16.547], [0.628, 3.108, 10.577], [8.681, 4.562, 13.74], [7.952, 0.887, 12.599], [7.726, 6.941, 12.786], [0.586, 6.81, 15.012], [5.325, 6.028, 16.027], [2.554, 7.463, 13.173], [9.02, 8.595, 15.521], [1.787, 7.994, 19.457], [7.162, 7.632, 19.293], [6.964, 0.773, 17.792], [2.847, 6.021, 17.811], [6.054, 8.966, 12.211], [10.443, 5.212, 12.343], [9.798, 7.575, 11.523]]}, "structure_after_r2SCAN": {"cell_angstrom": [10.5, 10.5, 29.0], "elements": "O Si O Si O O Si Si O Si O Si O O O O Si O O O O Si Si O O O Si O O O O O Si O O O O Si O O O O Si O O Si Si Si O O O Si O O Si O O O O O O Si Si O O O O O Si Si Si Si O O O O O Hf O Hf O Hf O O O O Hf O O O Hf O O O Hf Hf O O O O O Hf O O O Hf O O O O O Hf Hf Hf Hf Hf Hf O O Hf O O O O Hf Hf O Hf O O Hf O Hf O O O O Hf Hf Hf O O O O Sr O Sr Ba O O Ba Ba Sr O Ba O O O O Sr", "tags": "1100011110000011101010000110011010101000100101000000110010011111111111001212111211112212122112111112212212221221121221222122121222221111221212111111111111111111", "positions_angstrom": [[2.7, 10.573, 12.724], [6.6, 3.777, 10.676], [5.775, 4.204, 5.422], [0.482, 7.724, 6.065], [7.397, 4.171, 7.432], [3.072, 3.343, 9.611], [5.43, 9.937, 10.977], [3.862, 1.249, 12.776], [7.231, 8.183, 16.408], [7.151, 4.893, 5.985], [1.87, 5.605, 8.301], [2.647, 4.184, 8.311], [4.549, 8.046, 6.323], [10.038, 4.964, 7.297], [6.823, 2.615, 9.515], [7.22, 5.104, 9.961], [6.557, 6.508, 9.597], [0.224, 9.252, 5.521], [7.79, 7.589, 9.41], [6.677, 8.81, 7.436], [5.035, 4.174, 11.025], [1.114, 0.074, 5.974], [10.056, 5.0, 5.666], [2.691, 8.866, 8.226], [0.391, 0.531, 7.342], [2.328, 4.978, 11.353], [3.472, 3.804, 11.09], [0.072, 7.45, 7.641], [1.223, 1.496, 5.192], [10.5, 5.765, 9.909], [1.287, 1.382, 14.447], [8.544, 4.627, 5.161], [2.493, 9.5, 9.736], [0.797, 4.043, 5.185], [3.234, 2.629, 12.17], [3.434, 2.932, 5.477], [6.706, 9.991, 9.892], [5.918, 7.465, 6.954], [4.088, 4.281, 7.576], [10.306, 6.548, 5.183], [5.109, 0.852, 11.746], [8.363, 1.619, 7.527], [0.286, 5.98, 8.321], [0.534, 1.314, 11.921], [2.669, 10.062, 6.027], [5.774, 4.608, 18.562], [9.507, 0.617, 8.149], [7.537, 9.067, 8.782], [5.611, 6.534, 8.247], [2.092, 7.518, 6.013], [8.942, 9.605, 8.254], [4.738, 3.371, 6.379], [1.959, 0.604, 9.765], [9.854, 1.101, 9.654], [7.131, 2.637, 7.917], [1.788, 3.089, 7.439], [5.31, 5.86, 19.521], [5.706, 2.26, 7.15], [6.842, 6.506, 6.017], [8.903, 3.259, 18.966], [1.598, 8.586, 10.671], [0.767, 1.565, 10.353], [6.406, 7.429, 12.365], [5.737, 7.004, 10.885], [5.504, 6.685, 13.435], [0.041, 9.739, 13.296], [7.366, 3.356, 11.986], [4.069, 9.47, 10.281], [1.111, 0.421, 13.176], [0.682, 4.674, 11.02], [1.808, 2.898, 5.801], [3.081, 8.616, 6.661], [4.28, 1.482, 14.3], [2.221, 9.559, 23.38], [6.13, 3.269, 15.419], [5.722, 9.557, 23.376], [4.886, 8.576, 18.258], [0.414, 7.136, 19.245], [9.122, 2.402, 14.197], [3.972, 3.16, 22.942], [2.163, 5.939, 19.694], [2.439, 4.644, 17.884], [5.884, 3.179, 19.314], [2.376, 3.629, 16.102], [3.974, 4.629, 21.551], [7.474, 4.628, 21.56], [1.864, 7.7, 16.005], [2.23, 7.116, 23.324], [10.66, 6.52, 17.329], [0.471, 4.632, 21.563], [7.471, 3.155, 22.946], [3.557, 8.302, 15.256], [5.742, 0.638, 19.764], [9.221, 7.115, 23.331], [0.8, 10.104, 18.39], [0.363, 2.512, 19.348], [4.166, 1.4, 17.251], [0.537, 4.202, 18.301], [9.901, 8.813, 18.896], [2.225, 4.308, 23.372], [7.476, 1.903, 21.36], [4.246, 2.764, 15.869], [3.98, 7.158, 21.366], [0.464, 1.906, 21.365], [0.967, 9.383, 16.576], [5.724, 5.747, 21.848], [0.469, 9.878, 21.566], [7.475, 7.156, 21.369], [9.39, 3.994, 16.098], [3.97, 9.878, 21.559], [9.22, 4.307, 23.38], [9.185, 4.968, 17.816], [10.664, 2.347, 15.754], [3.973, 8.409, 22.952], [3.982, 1.668, 19.242], [0.471, 8.411, 22.959], [9.222, 5.748, 21.856], [2.224, 0.635, 19.687], [5.723, 1.864, 23.312], [7.472, 8.408, 22.956], [3.971, 1.903, 21.36], [9.395, 0.848, 19.655], [7.474, 9.875, 21.561], [5.723, 7.114, 23.325], [7.67, 1.864, 15.573], [0.47, 3.16, 22.95], [9.41, 0.963, 16.29], [5.723, 10.991, 21.843], [0.474, 7.158, 21.374], [9.22, 9.559, 23.384], [2.22, 10.995, 21.848], [5.719, 4.306, 23.372], [3.713, 7.423, 19.171], [0.842, 1.599, 17.685], [2.659, 3.193, 19.257], [9.284, 6.017, 19.673], [2.22, 1.868, 23.316], [9.22, 10.995, 21.849], [7.492, 1.782, 19.197], [2.225, 5.748, 21.85], [7.116, 5.11, 17.798], [9.218, 1.865, 23.323], [7.174, 0.32, 14.581], [4.56, 4.31, 17.47], [5.349, 9.876, 16.131], [0.645, 3.21, 10.274], [8.468, 4.694, 13.66], [8.246, 0.969, 12.255], [7.973, 7.263, 12.601], [1.091, 7.215, 14.328], [5.529, 6.482, 15.913], [3.177, 7.689, 12.75], [9.118, 9.201, 15.392], [2.014, 8.538, 19.033], [7.343, 8.334, 18.96], [7.051, 1.188, 17.409], [3.08, 6.528, 17.349], [5.948, 9.042, 12.237], [10.38, 5.013, 12.322], [10.285, 7.583, 12.045]]}, "run_times": ["melt and quench of 2 cells with the learned potential PET-MAD, 64 runs (160 atoms): 2,020 to 5,320 s each on 4 vCPUs (AMD EPYC, Intel Xeon).", "r²SCAN relaxation, 127 runs (160 atoms): 115 to 1,219 s each on 16 vCPUs (AMD EPYC, Intel Xeon).", "HSE06 single point, 4 runs (160 atoms): 393 to 486 s each on 16 vCPUs (AMD EPYC)."]}